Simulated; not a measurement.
{"formula": "La3CuGeSe7", "space_group": "P6_3", "property": "relaxed structure and ground state", "method": {"name": "RPBE", "program": "dft", "in_general": "The crystal is relaxed with density functional theory in a plane-wave PAW code, using RPBE, a GGA functional, with spin. DFT starts from a learned potential's guess (PET-MAD or PET-OMat) where that lies near the starting structure, and from the starting structure too where the guess goes far. A few collinear magnetic orders are tried wherever a moment survives, and the relaxation keeps the starting symmetry unless such an order lowers it. All this is at 0 K, for perfectly ordered crystals, without zero-point energy, spin–orbit coupling, a Hubbard U or long-range dispersion forces."}, "structure": {"cell": {"a": 10.923, "c": 6.309}, "sites": [["La", "6c", 0.1283, 0.3545, 0], ["Cu", "2a", 0, 0, 0.0334], ["Ge", "2b", "1/3", "2/3", 0.4135], ["Se", "2b", "1/3", "2/3", 0.79], ["Se", "6c", 0.0914, 0.2515, 0.5219], ["Se", "6c", 0.103, 0.5829, 0.2579]], "relaxed_in": "RPBE", "starting_structure": "a measured one from the Crystallography Open Database", "before_relaxation": {"space_group": "P6_3", "cell": {"a": 10.725, "c": 6.133}, "sites": [["La", "6c", 0.1296, 0.3563, 0], ["Cu", "2a", 0, 0, 0.0308], ["Ge", "2b", "1/3", "2/3", 0.4151], ["Se", "2b", "1/3", "2/3", 0.794], ["Se", "6c", 0.0925, 0.2543, 0.5158], ["Se", "6c", 0.1014, 0.5807, 0.2646]]}}, "values": {"volume_Å3_per_atom": 27.16, "density_g_per_cm3": 5.63, "formation_energy_eV_per_atom": -1.354, "band_gap_eV": 1.26, "least_direct_gap_eV": 1.3, "magnetic_order": "none"}, "measured": ["Measured at an unlisted temperature: a = 10.725 Å and c = 6.133 Å (Journal of Alloys and Compounds 335, 5, 2002; COD 1531982). The relaxed volume is 6.7% larger. In the measured cell, the relaxed fractional coordinates put every atom within 0.05 Å of its measured place."], "notes_on_the_results": {"notes": ["Relaxed La₃CuGeSe₇: space group P6_3, 24 atoms in the primitive cell, 27.16 Å³ per atom, 5.63 g/cm³", "Neighbours: La has 8 Se at 3.03 to 3.44 Å and 1 Cu at 3.40 Å. Cu has 3 Se at 2.41 Å, 2 Cu at 3.15 Å and 3 La at 3.40 Å [CuSe₃ trigonal plane]. Ge has 4 Se (1 at 2.38 and 3 at 2.41 Å) [GeSe₄ tetrahedron, angles 105 to 114°]. Se1 has 1 Ge at 2.38 Å and 3 La at 3.28 Å. Se2 has 1 Cu at 2.41 Å and 4 La (2 at 3.03, 1 at 3.17 and 1 at 3.44 Å). Se3 has 1 Ge at 2.41 Å and 3 La (1 at 3.10, 1 at 3.19 and 1 at 3.30 Å). The shortest La–Ge distance is 3.98 Å.", "Formation energy: −1.354 eV per atom, from double hcp La (space group P6_3/mmc), fcc Cu (space group Fm-3m), Ge (space group Fd-3m) and trigonal Se (space group P3_121).", "Magnetism: no moments survive from a start with parallel spins.", "Band gap (RPBE): 1.26 eV, indirect, from a point near k = (0, 0, 0.14) to a point near k = (0, 0, 0.35). At their nearest, the two edges' k-points lie 0.21 Å⁻¹ apart. The least direct gap is 1.30 eV, at a point near k = (0, 0, 0.33). Here k is in the reciprocal axes of the conventional cell."]}, "run_times": {"this_calculation": ["The learned potential PET-MAD, first guess at the structure, which DFT may not use (24 atoms): 16 s on 4 vCPUs (Intel Xeon).", "RPBE single point, 2 runs (24 atoms): 98 s (96 k-points) and 1.9 min (36 k-points, spin-polarised) on 4 vCPUs (Intel Xeon).", "RPBE relaxation (24 atoms, 36 k-points, 6 steps): 25 s on 16 vCPUs (AMD EPYC).", "RPBE single point with band energies, 2 runs (24 atoms, 36 k-points): 22 s (bands at 23 k-points) and 43 s (bands at 38 k-points) on 16 vCPUs.", "Together these used 39 vCPU-minutes."]}}